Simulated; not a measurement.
{"formula": "Cs4PbBr6", "space_group": "R-3c", "property": "the gap in a hybrid that is tuned to an exact condition in this crystal", "method": {"name": "an optimally tuned hybrid, starting from the crystal as relaxed in r²SCAN+rVV10", "program": "Our DFT code; Quantum ESPRESSO 7.5 and the patched development version 8.0dev_s227 for the tuning; Wannier90 4.0.3", "run_in": "an optimally tuned hybrid with spin–orbit coupling", "in_general": "It is a PBE-based variant of Wing et al.'s hybrid (arXiv:2012.03278). Exact exchange has a share 1/ε∞ at long range. At short range it is tuned until removing an electron from a valence Wannier function costs its level's depth. Elements beyond Ni bring spin–orbit coupling. On 16 simple solids' measured cells, ours missed measured gaps by 0.13 eV on average, 0.4 at worst, allowing for omitted zero-point motion. Quantum ESPRESSO gives the energies, Wannier90 the function, pydefect the images' term and our DFT code the bands. Our own scripts find the share and the function's level and spread, and take spin–orbit coupling and off-mesh edges from a simpler hybrid.", "caveats": ["With r²SCAN's permittivity in place of a hybrid's, this version's gaps lay 0.1 eV under the published method's on average in 16 solids, and 0.3 eV under at most."]}, "notes": ["The crystal as relaxed in r²SCAN+rVV10 was calculated, with no atom moved, in a hybrid based on PBE whose share of exact exchange changes smoothly with the distance between electrons, from one value to another, and is half-way at 1.3 Å. That distance, set by a range parameter of 0.2 per bohr, is held fixed. Quantum ESPRESSO and Wannier90 tuned the share, and our DFT code gave the bands.", "The share at short range was tuned on a Wannier function of the topmost isolated valence bands (18 per formula unit), the one whose mean level was highest in a first trial. Its centre is at Br, and its spread is 2.20 Å².", "None of the solids behind this hybrid's stated error has an element beyond Ba, so its error here may be larger.", "This is the gap of a rigid lattice. Zero-point motion narrows MgO's by 0.5 eV and LiF's by 1.2 (Miglio et al., arXiv:2011.12765; Engel et al., arXiv:2205.04265)."], "values": {"band_gap_by_the_optimally_tuned_hybrid_in_eV": 5.41, "excess_of_the_least_direct_gap_over_the_band_gap_by_the_optimally_tuned_hybrid_in_eV": 0, "tuned_share_of_exact_exchange_at_short_range_in_%": 44.4, "spread_of_the_Wannier_function_that_it's_tuned_on_in_Å²": 2.2}, "structure": {"cell": {"a": 13.597, "c": 17.244}, "sites": [["Cs", "6a", 0, 0, 0.25], ["Cs", "18e", 0.3769, 0, 0.25], ["Pb", "6b", 0, 0, 0], ["Br", "36f", 0.0297, 0.1948, 0.398]], "relaxed_in": "r²SCAN+rVV10", "starting_structure": "a measured one from the Crystallography Open Database"}, "notes_on_the_results": {"notes": ["At long range the share is 33.2%, the inverse of the electronic permittivity, which by perturbation theory in r²SCAN is 3.01, the mean of the principal values 3.00, 3.00 and 3.04.", "In exact theory, taking an electron out of the highest filled level costs just that level's depth. A solid's bands are too spread out to show whether a hybrid obeys this, so it is asked of the function. In a cell of 22 atoms, with 0.70 eV added for the hole's periodic images, taking the electron out cost 0.26 eV more than the depth at a share of 33%, and 0.01 eV less than the depth at a share of 45%. A straight line through those gives the tuned share, 44.4%. An error of a tenth in the images' term would move that by 3.0 points.", "Band gap in the tuned hybrid, with spin–orbit coupling: 5.41 eV, direct, at a point near k = (0, 0, 1.25). Without the coupling the band gap is 6.19 eV. The change that the coupling makes was found on a coarser k-mesh. Here k is in the reciprocal axes of the conventional cell."]}, "run_times": {"this_calculation": ["Our DFT code, r²SCAN DFPT permittivity and Born charges with their ground state (22 atoms, 3×3×3 k-mesh, 3×3×3 k-mesh for the density and further k-points of its own for the field's response): 25 s on 16 vCPUs (AMD EPYC).", "pydefect, image-charge correction: 3 s on 4 vCPUs (AMD EPYC).", "Our DFT code, PBE-based global hybrid single point (22 atoms, 2×2×2 k-mesh): 67 s on 32 vCPUs (AMD EPYC).", "Our DFT code, range-separated hybrid single point (22 atoms, 2×2×2 k-mesh): 74 s on 32 vCPUs (AMD EPYC).", "Our DFT code, range-separated hybrid single point (22 atoms, 4 k-points): 55 s on 16 vCPUs (Intel Xeon).", "Our DFT code, r²SCAN+SOC single point with band energies (22 atoms, 2×2×2 k-mesh, with a search for the band edges over many further k-points): 17 s on 16 vCPUs (AMD EPYC).", "Our DFT code, PBE-based global hybrid single point with band energies (22 atoms, 4 k-points, bands at 2 k-points): 2.6 min on 16 vCPUs (Intel Xeon).", "Our DFT code, PBE-based global hybrid+SOC single point with band energies (22 atoms, 4 k-points, bands at 3 k-points): 7.9 min on 32 vCPUs (AMD EPYC)."]}}